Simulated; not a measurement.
{"formula": "AuOF", "space_group": "R-3", "property": "point defect", "of": {"defect": "interstitial H"}, "method": {"name": "r²SCAN supercell at one k-point, searched from several starting structures in PBEsol, relaxed in VASP, given its energies by single points in our DFT code, corrected for its size, and set against HSE06's band edges", "program": "VASP 6.6.1 for the supercells' structures, with our DFT code for their energies, our DFT code for the band edges and the permittivity, and pydefect 0.10.1 for the correction", "known_error": "Hydrogen's levels were 0.07 eV from measured ones on average in eight semiconductors, though in wide gaps it came out deep where a shallow state is also seen; formation energies were 0.5 eV off for Schottky and Frenkel pairs, nearly all in halides, and a like calculation of neutral oxygen vacancies was 0.8 eV off. All those tests but the oxygen vacancies' had VASP's energies for the supercells, and not our DFT code's. The cells weren't relaxed again in our DFT code, which would usually change the energies only slightly. A capture's relaxation and emission peak are more sensitive to that."}, "notes": ["Charges from +1 to −3 were calculated, in a supercell of 72 atoms whose images lie 11.3 Å apart. There, at one mean-value k-point, away from Γ, VASP relaxed 18 defect structures with PBEsol, and then, with r²SCAN, the best at each charge that the defect held. A relaxation stops, often at its first step in the second functional, once it is predicted to gain under 4 meV more in the first or 8 meV in the second, and that gain is counted. One that runs out of steps may have up to 50 meV left. The size correction (after Kumagai and Oba) uses a static permittivity of 4.9 to 5.1 by axis.", "The remaining notes are on the crystal's structure and ground state.", "In our tests on compounds of Rh, Ir, Pd, Pt or Au with oxygen or a halogen, the gap in r²SCAN was typically 30 to 50% narrower than HSE06's, which may itself be too wide."], "caution": "Some of these results are doubtful; see the notes after them.", "values": {"host_band_gap_eV": 3.23, "stable_charges": [1, 0], "transition_levels": [{"charges": "+1/0", "above_valence_band_eV": 1.78, "below_conduction_band_eV": 1.45}], "formation_energy_with_fermi_level_at_valence_band_top_eV": {"+1": -0.73, "0": 1.05, "-1": 4.55}, "formation_energy_with_fermi_level_in_mid_gap_eV": 0.89, "growth_for_these_energies": {"chemical_potentials_from_elements_at_0_K_eV": {"H": -1.74}, "in_equilibrium_with": ["elemental Au", "solid Au₃F₈ from the Materials Project", "solid HF from our own calculations"]}, "unpaired_electrons": {"+1": 0, "0": 1}, "capture_of_a_carrier": {"charge_before": 0, "captures": "hole", "zero_phonon_line_eV": 1.78, "relaxation_energy_eV": 0.63, "mean_phonon_energy_meV": null, "huang_rhys_factor": null, "classical_barrier_to_nonradiative_capture_eV": null, "emission_peak_if_radiative_eV": 1.15, "emission_width_at_300_K_eV": 0.47}}, "structure": {"cell": {"a": 13.35, "c": 6.239}, "sites": [["Au", "18f", 0.0537, 0.4658, 0.1795], ["O", "18f", 0.0054, 0.5837, 0.1201], ["F", "18f", 0.0725, 0.2136, 0.7899]], "relaxed_in": "r²SCAN", "starting_structure": "a guess, made by putting other elements into another crystal's structure, and relaxing or resizing it with learned potentials"}, "ground_state": {"method": "r²SCAN", "program": "our DFT code", "energy_above_hull_meV_per_atom": 0, "magnetic_order": "none"}, "notes_on_the_results": {"notes": ["Aligned by the mean electrostatic potential, HSE06's valence-band top lies 0.87 eV below r²SCAN's, and its conduction-band bottom 0.53 eV above r²SCAN's, whose gap is 1.83 eV with the supercell's settings. These values leave out spin–orbit coupling, which narrows the ground state's gap by 0.03 eV. Unless it is said below, a deep level stays put while those edges move, so its depth changes by that edge's shift.", "The formation energies and levels are from single points in our DFT code with r²SCAN, at the same k-point, on the structures that VASP relaxed: the perfect cell's and the defect's at charges of +1, 0, −1 and −2. The elements' energies are our DFT code's too, as the chemical potentials are. The structures, the spins, the orbitals that decide which states count and the relaxation that follows a capture are VASP's. So are r²SCAN's own gap and band edges above.", "No negative state was found to be stable in the gap (though the crossing (0/−1) lies only 0.28 eV inside the conduction band).", "At a charge of +1, it has 1 O at 1.09 Å. At a charge of 0, with one unpaired electron and 80% of the atoms' spin on one Au and one O, it has 1 F at 0.95 Å, and one F atom has moved 1.1 Å towards it.", "By these energies the crystal can't form from F₂ and O₂ at 1000 K and 1 bar (−1.09 eV for F and −1.10 eV for O), so the growth that needs the least of those gases is taken, whether or not it is the best. From H₂ gas at 1000 K and 1 bar, whatever else that would form, H⁺ costs −1.76 eV with the Fermi level at the valence-band top.", "At a charge of 0 the defect can capture a hole from the valence-band top, which frees 1.78 eV. The atoms then rearrange, by 11.2 amu^½ Å in mass-weighted distance, and give 0.63 eV to phonons, so the emission peaks at 1.15 eV. An atom moves by 1.5 Å or more, so that distance is too long if a like site lies nearer. By the forces that set off that motion, the phonons' mean energy is 43 meV, and so the Huang–Rhys factor is 15. That makes the band 0.39 eV wide at half its height in the cold, and 0.47 eV at 300 K. The two states' parabolas cross 0.52 eV up, which is the classical barrier to capture without light. Any error in HSE06's gap passes into these energies. One pair of parabolas doesn't describe so long a move, so the phonons' energy, the Huang–Rhys factor and the barrier can't be trusted. In our tests in GaN, this method's emission peaks were 0.15 to 0.9 eV too low.", "With the Fermi level at the valence-band top, the formation energy is 8.79 eV at a charge of −2. By these runs that charge is never stable, and in a larger cell the defect may not keep it.", "Steam and hydrogen's other gaseous compounds are counted only as solids at 0 K, so in a crystal that hydrogen reduces easily the true formation energy is higher. With the Fermi level less than 0.73 eV above the valence-band top its energy is below zero, so it would form until it had pushed the Fermi level back.", "At a charge of −1, where it isn't stable, the last carriers may be the band's own, which only so small a cell holds near the defect. Only its likeliest places were calculated, so a lower one may have been missed. Only the nearest neighbours are listed, so longer bonds may be left out. HSE06 often makes so wide a gap too narrow, by a few tenths of an eV or, in the widest, by over 2 eV, so levels may lie further from one edge or both than is given, and one just inside the true gap may be missed. The edges' error also passes into the formation energies of charged states, and of those with a shallow or localised carrier."]}, "run_times": {"this_property": ["Our DFT code, r²SCAN single point (18 atoms, 32 k-points): 9 s on 4 vCPUs (AMD EPYC).", "Our DFT code, HSE06 single point with band energies (18 atoms, 32 k-points, bands at 2 k-points): 71 s on 16 vCPUs (AMD EPYC).", "Our DFT code, r²SCAN single point with band energies (18 atoms, 80 k-points, bands at 4 k-points): 12 s on 4 vCPUs (AMD EPYC).", "Our DFT code, r²SCAN DFPT Γ-point phonons, permittivity and Born charges with their ground state (18 atoms, 54 k-points, further k-points of its own for the field's response): 44 s on 16 vCPUs (AMD EPYC).", "pydefect, finite-size charge corrections, 21 runs: 2 to 3 s each on 4 vCPUs, summing to 48 s.", "Our DFT code, r²SCAN single point, 5 runs (1 k-point): from 35 s (73 atoms, charged cell) to 66 s (73 atoms, spin-polarised, charged cell) on 4 vCPUs (Intel Xeon), summing to 4.2 min.", "Its runs, timed or not, include those on the perfect crystal, and any on an element, but not those behind its hull of competing phases."]}}